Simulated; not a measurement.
{"formula": "SrNiSn3", "space_group": "I4mm", "property": "dilute substitutional solute", "of": {"solute": "Al"}, "method": {"name": "r²SCAN supercell, relaxed in a fixed cell and corrected for its strain", "program": "dft", "known_error": "In pure non-magnetic metals, plain r²SCAN missed 22 measured heats of solution by 0.13 eV on average and up to 0.5, 32 changes of volume by 0.6 Å³ and up to 3.8, with transition metals' the worst, and 18 bindings with a vacancy by 0.07 eV and up to 0.2, and all three heats at saturation were 0.3 to 0.7 eV too high; no compound was checked."}, "notes": ["One atom of Al took the place of one of Sn or Ni or Sr in a supercell of 50 atoms that repeats every 10.6 Å, and the atoms were relaxed in the fixed cell. Each of four unlike sites was calculated.", "An element's sites are numbered in the order in which the structure lists them.", "The values leave out spin–orbit coupling."], "structure": {"cell": {"a": 4.74, "c": 10.919}, "sites": [["Sr", "2a", 0, 0, 0], ["Ni", "2a", 0, 0, 0.3408], ["Sn", "2a", 0, 0, 0.5688], ["Sn", "4b", 0, 0.5, 0.2499]], "relaxed_in": "r²SCAN", "starting_structure": "a measured one from the Crystallography Open Database"}, "values": {"replaces": "Sn", "site": ["Sn", "4b", 0, 0.5, 0.2499], "heat_of_solution_from_its_element_eV": 0.03, "chemical_potential_of_the_replaced_atom_for_that_heat_from_its_element_eV": -0.03, "heat_of_solution_at_saturation_eV": 1.0, "change_of_volume_Å3_per_solute_atom": -9.1}, "ground_state": {"method": "r²SCAN", "program": "dft", "energy_above_hull_meV_per_atom": 7, "magnetic_order": "none"}, "notes_on_the_results": {"notes": ["Its heat of solution on Sn2 is 0.03 eV, counted from fcc Al (space group Fm-3m). That is for the growth of the host that favours the solute most, with a chemical potential, counted from the element at 0 K, of −0.03 eV for Sn, in equilibrium with solid NiSn and solid Ni₆Sn₅ from our own calculations. The heat would be 0.14 eV on Sn1, 0.68 eV on Ni and 1.61 eV on Sr, in the growth that favours each. So those differences needn't be site preferences. The Al prefers the site of Sn2 to that of Ni by 0.68 eV where the host is grown poorest in Sn, and the site of Sn2 to that of Ni by 0.61 eV where it is poorest in Ni or Sr. At saturation the heat on Sn2 is 1.00 eV, with chemical potentials, counted from the elements at 0 K, of −0.93 eV for Al and 0.00 eV for Sn, in equilibrium with solid NiSn and solid NiAl from the Materials Project. The higher the heat at saturation, the less dissolves.", "With the Al on Sn2, relaxing moves the nearest atoms: 2 Ni by 0.10 Å inwards. The Al ends 0.04 Å off the site, and as nearest neighbours has 2 Ni at 2.46 Å. By the cell's stress and the host's bulk modulus, each atom of Al would shrink the crystal by 9.1 Å³, or 37% of a mean atom's volume. This state has no moments, and no run started with one on the solute.", "On Sn1 the Al would change the volume by −9.1 Å³, and has 1 Ni at 2.36 Å. On Ni it would change the volume by +19.9 Å³, and has 5 Sn at 2.66 to 2.77 Å. On Sr it would change the volume by −1.3 Å³, ends 1.41 Å off the site, and has 2 Ni at 2.67 Å and 4 Sn at 2.73 to 3.15 Å.", "No site between the atoms was calculated. Each cell was relaxed again after the Al had been pushed 0.3 Å off its place, so that no symmetry could hold it. That gained no more than 0.02 eV. A lower form may still have been missed. Zero-point motion and the entropy of vibrations are left out."]}, "run_times": {"this_property": ["Choice of a supercell: 2 s on 16 vCPUs (AMD EPYC).", "r²SCAN single point, 11 runs: from 24 s (5 atoms, 1,500 k-points) to 5.4 min (50 atoms, 150 k-points) on 16 vCPUs (AMD EPYC), summing to 25 min.", "r²SCAN relaxation in a fixed cell, 12 runs (50 atoms, 12 k-points): from 37 s (5 steps) to 83 s (10 steps) on 16 vCPUs, summing to 10 min.", "Together these used 9.4 vCPU-hours.", "Its runs, timed or not, include those on the perfect crystal, but not any shared ones behind its elements' energies and its competing phases."]}}